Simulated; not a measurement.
{"formula": "SrVF5", "space_group": "P2_1/c", "property": "surface energy and band edges", "of": {"face": "(0 1 1)", "termination": "F (out of VF), with F at 0.40 Å, SrF2 at 1.10 Å, V at 1.50 Å, 3 F at 1.80 Å, F at 2.12 Å, V (out of VF) at 2.45 Å and 2 F at 2.60 Å beneath it as cut"}, "method": {"name": "r²SCAN+U (U = 1 eV on V) on a slab", "program": "dft"}, "notes": ["The cut isn't flat, but goes round some atoms.", "The cut breaks 12.1 Sr–F (2.45 to 2.87 Å) and 1.7 V–F (1.99 Å) bonds per nm², for the two new faces together.", "In the slab, the orbitals that have a U started from the crystal's own filling. The free atoms were slightly shaken. The outer ions' other fillings weren't searched, and one may lie lower.", "The slab is bare and stoichiometric. A learned potential (PET-OMat) chose its cut and starting positions, from which r²SCAN+U relaxed it, with its middle held.", "The remaining notes are on the crystal's structure and ground state.", "In our tests on five chlorides and bromides, the gap in r²SCAN with a U was up to 1.5 eV too narrow. We have tested no fluoride, whose gap may be several eV too narrow.", "r²SCAN+U can choose the wrong magnetic order, or give one to a crystal that really has none."], "caution": "Some of these results are doubtful; see the notes after them.", "structure": {"cell": {"a": 7.061, "b": 7.251, "c": 14.702, "beta": 94.73}, "sites": [["Sr", "4e", 0.001, 0.1576, 0.138], ["Sr", "4e", 0.3087, 0.1612, 0.4156], ["V", "4e", 0.1897, 0.6846, 0.1256], ["V", "4e", 0.4934, 0.6193, 0.3369], ["F", "4e", -0.0048, 0.0099, 0.6069], ["F", "4e", 0.0284, 0.6876, 0.7059], ["F", "4e", 0.0454, 0.6742, 0.5349], ["F", "4e", 0.3032, 0.5049, 0.4059], ["F", "4e", 0.3021, 0.5538, 0.2305], ["F", "4e", 0.3135, 0.1603, 0.2438], ["F", "4e", 0.3115, 0.1946, 0.0683], ["F", "4e", 0.3477, 0.5782, 0.0417], ["F", "4e", 0.3557, 0.6623, 0.8495], ["F", "4e", 0.4029, 0.6351, 0.6485]], "relaxed_in": "r²SCAN+U (U = 1 eV on V)", "starting_structure": "a measured one from the Crystallography Open Database", "slab": {"atoms": 112, "thickness_A": 13.0, "surface_cell": {"a": 7.06, "b": 16.39, "gamma": 85.8}}}, "values": {"surface_energy_J_per_m2": null, "ionisation_energy_eV": null, "electron_affinity_eV": null}, "ground_state": {"method": "r²SCAN+U", "program": "dft", "energy_above_hull_meV_per_atom": 0, "magnetic_order": "antiferromagnetic", "kind_of_order_is_decided_in_this_method": false}, "notes_on_the_results": {"notes": ["The slab, or the cell that it's set against, may not have kept the crystal's state of spins and orbitals. More than 3.5 Å below the face, neighbouring atoms move 0.5 Å against each other as the slab relaxes, so it may no longer be a piece of this crystal. So its figures are unreliable, and none is given as a value.", "The remaining notes are on the crystal's structure and ground state.", "The magnetic order is undecided, since the lowest states are too close to rank with confidence.", "The gap depends on the order: in r²SCAN+U and on the same k-points, another state, with a net moment of 1.0 μB per formula unit, has a gap that is 0.06 eV narrower."], "on_the_method": {"known_error": "None applies, since it gives no value."}}, "run_times": {"this_property": ["The learned potential PET-OMat, first guess at the structure, which DFT may not use (56 atoms): 11 s on 4 vCPUs (Intel Xeon).", "The learned potential PET-OMat, screening and relaxations of candidate slabs, 6 runs: from 9 s (at most 96 atoms) to 21 min (at most 200 atoms, 13 faces) on 16 vCPUs, summing to 32 min.", "r²SCAN+U relaxation in a fixed cell, 8 runs (spin-polarised): from 97 s (56 atoms, 24 k-points, 6 steps) to 17 min (168 atoms, 6 k-points, cell with vacuum, 6 steps) on 16 vCPUs, summing to 47 min.", "r²SCAN+U single point, 11 runs (spin-polarised): from 34 s (56 atoms, 4 k-points, cell with vacuum) to 5.0 min (168 atoms, 6 k-points, cell with vacuum) on 16 vCPUs, summing to 21 min.", "r²SCAN+U single point with band energies, 3 runs (spin-polarised): from 32 s (56 atoms, 12 k-points, bands at 1 k-point) to 13 min (168 atoms, 6 k-points, bands at 17 k-points, cell with vacuum) on 16 vCPUs, summing to 21 min.", "HSE06 single point with band energies (56 atoms, 12 k-points, bands at 3 k-points, spin-polarised): 11 min on 32 vCPUs (Intel Xeon).", "HSE06 single point (56 atoms, 4 k-points, spin-polarised, cell with vacuum): 2.8 h on 16 vCPUs (AMD EPYC).", "HSE06 single point (112 atoms, 2 k-points, spin-polarised, cell with vacuum): 2.7 h on 32 vCPUs (AMD EPYC).", "HSE06 single point, with its SCF unconverged (112 atoms, 2 k-points, spin-polarised, cell with vacuum): 22 min on 32 vCPUs (AMD EPYC).", "Together these used 183 vCPU-hours.", "These runs were for 3 cuts of its faces together."]}}